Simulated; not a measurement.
{"formula": "NaLi2CuBr4", "space_group": "I-42m", "property": "point defect", "of": {"defect": "interstitial Cu"}, "method": {"name": "r²SCAN+rVV10 supercell at one k-point, searched from several starting structures in PBEsol, corrected for its size, and set against HSE06's band edges", "program": "VASP 6.6.1, with our DFT code for the band edges and the permittivity, and pydefect 0.10.1 for the correction"}, "notes": ["Charges from +3 to −1 were calculated, in a supercell of 48 atoms whose images lie 11.1 Å apart. There, at one mean-value k-point, away from Γ, VASP relaxed nine defect structures with PBEsol, and then, with r²SCAN+rVV10, the best at each charge that the defect held. A relaxation stops, often at its first step in the second functional, once it is predicted to gain under 4 meV more in the first or 8 meV in the second, and that gain is counted. One that runs out of steps may have up to 50 meV left. The size correction (after Kumagai and Oba) uses a static permittivity of 4.7.", "Only its likeliest places were calculated, so a lower one may have been missed. Only the nearest neighbours are listed, so longer bonds may be left out.", "The remaining notes are on the crystal's structure and ground state.", "r²SCAN binds monovalent Cu in halides too weakly against divalent Cu and the metal, by 0.3 to 0.5 eV for each Cu atom in our tests against measurement. So it makes the real CuCl, CuBr and CuI unstable, and halides with less Cu too stable.", "r²SCAN+rVV10 puts Cu's and Ag's filled d levels too high, so such a compound's gap is typically 1 to 2 eV too narrow, and can close."], "caution": "Some of these results are doubtful; see the notes after them.", "structure": {"cell": {"a": 6.039, "c": 11.353}, "sites": [["Na", "2a", 0, 0, 0], ["Li", "4d", 0, 0.5, 0.25], ["Cu", "2b", 0, 0, 0.5], ["Br", "8i", 0.2263, 0.2263, 0.3675]], "relaxed_in": "r²SCAN+rVV10", "starting_structure": "a calculated one from the Alexandria database"}, "values": {"stable_charges": null, "transition_levels": null, "formation_energy_with_fermi_level_at_valence_band_top_eV": null, "formation_energy_with_fermi_level_in_mid_gap_eV": null}, "ground_state": {"method": "r²SCAN+rVV10", "program": "our DFT code", "energy_above_hull_meV_per_atom": 66, "magnetic_order": "none"}, "notes_on_the_results": {"notes": ["The band edges are HSE06's, by our DFT code, 4.0 eV apart. Aligned by the mean electrostatic potential, HSE06's valence-band top lies 1.13 eV below r²SCAN+rVV10's, and its conduction-band bottom 0.26 eV above r²SCAN+rVV10's, whose gap is 2.64 eV with the supercell's settings. Unless it is said below, a deep level stays put while those edges move, so its depth changes by that edge's shift.", "The defect's levels aren't settled, since at a charge of −1 the whole cell rearranged. Started from the same rearrangement, the perfect supercell gains nothing that matters in PBEsol, so the rearrangement is the defect's own, and reaches too far for this cell.", "The study goes on without counting those runs of the defect, so none of the numbers below is settled. That leaves no calculated state at a charge of −1, though one there may be stable. It may lie far lower, so any formation energy below may be far too high, and any charge beyond those that were calculated is a guess. As the Fermi level rises through the gap, the defect's charge goes from +1 to 0. (+1/0) lies 2.55 eV above the valence-band top and 1.48 eV below the conduction-band bottom: its electron traps itself on a pair of Cu that were 2.60 Å apart. That comes from the closed shell's own orbital, counted from the band edge, which avoids the self-interaction that spreads such a carrier. This level moves with that edge, so HSE06's shift is no part of its depth. In our tests an electron that spreads this far over its neighbours came out up to 1 eV deeper than in HSE06, where that charge often wasn't stable. A missing state could only deepen the donor level.", "At a charge of +1, it has 4 Br at 2.51 Å and 1 Cu at 2.60 Å. At a charge of 0 the defect has the trapped electron. It is shared by two Cu, which close from 2.60 to 2.37 Å and hold 26% of its orbital each.", "Formation energy, not settled: 2.02 eV with the Fermi level in mid-gap (0.01 eV at the valence-band top and 2.56 eV at the conduction-band bottom), with a chemical potential, counted from the element at 0 K, of 0.00 eV for Cu, in equilibrium with elemental Cu and solid Cu₃Br₄ from OQMD. By these energies the crystal can't form from Br₂ at 1000 K and 1 bar (−1.08 eV for Br), so, of the growths that its competing phases allow, the one that needs the least of that gas is taken, whether or not it is the best. These energies put the crystal 66 meV per atom above its competing phases of other formulas, so it is taken as level with them, which narrows the chemical potentials' range or fixes them.", "At a charge of 0 the defect can capture a hole from the valence-band top, which frees 2.55 eV. Its luminescence isn't settled, since its levels aren't, so these numbers are only for information. The atoms then move, by 14.8 amu^½ Å in mass-weighted distance, and give 1.45 eV to phonons, so the emission peaks at 1.10 eV. Of that relaxation, 0.22 eV is the correction for the cell's size, mostly for the ions' polarisation beyond it. The motion and its forces are only those within the cell. By the forces that set off that motion, the phonons' mean energy is 17 meV, and so the Huang–Rhys factor is 87. That makes the band 0.37 eV wide at half its height in the cold, and 0.66 eV at 300 K. The two states' parabolas cross 0.21 eV up, which is the classical barrier to capture without light. Any error in HSE06's gap passes into these energies.", "At a charge of −1 at least one starting structure didn't settle, or rearranged the whole cell, and is left out. Where Cu has a partly filled d or f shell, its levels are less sure, since r²SCAN misplaces such a shell.", "These further numbers aren't settled. A state at a charge of −1 isn't counted, since the whole cell rearranged. If it is counted, then by r²SCAN+rVV10's own states, at +1, 0 and −1, without the trapped one, (+1/−1) lies 1.35 eV below the conduction-band bottom."], "on_the_method": {"known_error": "This sort of defect wasn't checked systematically, but donors' levels deeper than 0.1 eV were 0.4 eV from measured ones on average, and anion vacancies' 0.6 eV; formation energies were 0.5 eV off for Schottky and Frenkel pairs, nearly all in halides, and a like calculation of neutral oxygen vacancies was 0.8 eV off."}}, "run_times": {"this_property": ["Our DFT code, r²SCAN single point, 2 runs (8 atoms): 10 s (75 k-points) and 13 s (200 k-points) on 4 vCPUs (Intel Xeon).", "Our DFT code, r²SCAN single point with band energies, 3 runs (8 atoms): from 11 s (75 k-points, bands at 3 k-points) to 16 s (75 k-points, bands at 49 k-points) on 4 vCPUs (Intel Xeon), summing to 40 s.", "Our DFT code, HSE06 single point (8 atoms, 75 k-points): 33 s on 16 vCPUs (Intel Xeon).", "Our DFT code, r²SCAN DFPT Γ-point phonons, permittivity and Born charges with their ground state (8 atoms, 75 k-points, further k-points of its own for the field's response): 25 s on 16 vCPUs (Intel Xeon).", "pydefect, finite-size charge corrections, 14 runs: 2 to 3 s each on 4 vCPUs (Intel Xeon), summing to 29 s.", "Its runs, timed or not, include those on the perfect crystal, and any on an element, but not those behind its hull of competing phases."]}}